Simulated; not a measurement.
{"formula": "CsZn4(BO3)3", "space_group": "P2/c", "property": "refractive index and optical absorption", "method": {"name": "r²SCAN by independent particles, moved to HSE06's gap, without excitons, local fields, phonons or spin–orbit coupling", "program": "dft", "known_error": "In our tests on 54 crystals with direct gaps over 1.2 eV, it missed the refractive index measured below the gap by 3% on average, while Abbe numbers were about a quarter too high, and absorption near the edge was often only half the measured."}, "notes": ["The remaining notes are on the crystal's structure and ground state.", "The gap in r²SCAN is typically 20 to 30% too narrow, by our tests."], "structure": {"cell": {"a": 6.859, "b": 5.015, "c": 12.951, "beta": 92.51}, "sites": [["Cs", "2e", 0, 0.24, 0.25], ["Zn", "4g", 0.212, 0.3333, 0.5609], ["Zn", "4g", 0.4867, 0.1468, 0.1263], ["B", "2f", 0.5, 0.6517, 0.25], ["B", "4g", 0.193, 0.1534, 0.958], ["O", "2f", 0.5, 0.3753, 0.25], ["O", "4g", 0.044, 0.2482, 0.8981], ["O", "4g", 0.271, 0.1017, 0.4426], ["O", "4g", 0.2769, 0.2981, 0.04], ["O", "4g", 0.4055, 0.2107, 0.6707]], "relaxed_in": "r²SCAN", "starting_structure": "a calculated one from the Materials Project"}, "values": {"refractive_index_at_long_wavelengths": 1.66, "electronic_permittivity": 2.75, "refractive_index_at_589_nm": 1.67, "refractive_index_at_589_nm_by_polarisation": {"at 43° from a": 1.64, "along b": 1.69, "at 45° from c": 1.7}, "birefringence_at_long_wavelengths": 0.054, "birefringence_at_589_nm": 0.056, "abbe_number": 58, "onset_of_direct_absorption_at_1_per_μm_eV": 5.5, "onset_above_band_gap_eV": 0.68, "onset_of_direct_absorption_at_10_per_μm_eV": 6.8, "direct_absorption_at_589_nm_per_μm": 0, "efficiency_of_an_ideal_solar_cell_0.5_μm_thick_by_direct_absorption_percent": 0.0}, "ground_state": {"method": "r²SCAN", "program": "dft", "energy_above_hull_meV_per_atom": 2, "magnetic_order": "none"}, "notes_on_the_results": {"notes": ["Every transition is moved up by 1.34 eV, which makes the least direct gap 4.87 eV, as in HSE06. The band gap in HSE06 is 4.83 eV, and without phonons nothing is absorbed between the two.", "The transition across r²SCAN's least direct gap, at Γ, is forbidden or nearly so: its Kane energy 2|p|²/m is under 0.01 eV. The first transition at that point whose mean Kane energy is 1 eV or more lies 1.98 eV higher.", "Direct absorption that is under 1 per μm, but can still matter in a thick piece, begins at the least direct gap of 4.87 eV.", "Some polarisation reaches 1 per μm at 5.34 eV, and at 5.81 eV all of them do, a spread of 0.48 eV. The first polarisation lies along b and the last at 29° from a, 90° apart.", "Up to 12 eV, the mean ε₂, smoothed, has a peak of 2.7 at 10.2 eV.", "The onsets share the error of HSE06's gap. In our tests on crystals other than halides to which it gave 4 to 6 eV, HSE06 missed 14 measured band gaps by 0.4 eV on average, nearly always too narrow, and 28 edges of absorption by as much, either way."]}, "run_times": {"this_property": ["HSE06 single point with band energies (34 atoms, 18 k-points, bands at 6 k-points): 39 s on 16 vCPUs (AMD EPYC).", "r²SCAN single point with independent-particle optics, 2 runs (34 atoms, 40 k-points): 18 s (1 k-point for the optics, 57 empty bands) and 4.3 min (98 empty bands) on 16 vCPUs (AMD EPYC).", "Together these used 84 vCPU-minutes."]}}